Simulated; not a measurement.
{"formula": "Cs3AuIBr", "space_group": "P2_1/m", "property": "electric field gradients and quadrupole couplings", "method": {"name": "r²SCAN+rVV10", "program": "dft", "known_error": "These runs use's own PAW data, which differ from the ground state's."}, "notes": ["The gradients are for atoms at rest. Vzz is the tensor's principal value of largest size. A coupling is the size of eQVzz/h, for the isotope's tabulated quadrupole moment Q (Stone, IAEA, INDC(NDS)-0833, 2021). A site's number counts its element's sites in the structure's order.", "Spin–orbit coupling is left out, which can move the gradients at and beside Au and I. In our tests it moved some heavy elements' by next to nothing, and Bi's in Bi₂Se₃ by over half."], "caution": "Some of these results are doubtful; see the notes after them.", "values": {"sites": {"Cs1": {"Vzz_1e21_V_per_m2": 3.83, "asymmetry": 0.74, "isotope": "133Cs", "quadrupole_coupling_size_MHz": 0.318, "highest_NQR_line_MHz": 0.064}, "Cs2": {"Vzz_1e21_V_per_m2": 6.07, "asymmetry": 0.58, "isotope": "133Cs", "quadrupole_coupling_size_MHz": 0.503, "highest_NQR_line_MHz": 0.104}, "Cs3": {"Vzz_1e21_V_per_m2": -4.66, "asymmetry": 0.28, "isotope": "133Cs", "quadrupole_coupling_size_MHz": 0.386, "highest_NQR_line_MHz": 0.082}, "Au": {"Vzz_1e21_V_per_m2": 23.1, "asymmetry": 0.97, "isotope": "197Au", "quadrupole_coupling_size_MHz": 305, "highest_NQR_line_MHz": 175}, "I": {"Vzz_1e21_V_per_m2": 3.37, "asymmetry": 0.68, "isotope": "127I", "quadrupole_coupling_size_MHz": 56.0, "highest_NQR_line_MHz": 15.6}, "Br": {"Vzz_1e21_V_per_m2": -1.49, "asymmetry": 0.72, "isotope": "79Br", "quadrupole_coupling_size_MHz": 11.1, "highest_NQR_line_MHz": 6.03}}}, "structure": {"cell": {"a": 10.322, "b": 4.97, "c": 12.905, "beta": 113.25}, "sites": [["Cs", "2e", 0.0366, 0.25, 0.2433], ["Cs", "2e", 0.5787, 0.25, 0.3697], ["Cs", "2e", 0.6883, 0.25, 0.9576], ["Au", "2e", 0.0534, 0.25, 0.9842], ["I", "2e", 0.2792, 0.25, 0.7788], ["Br", "2e", 0.6807, 0.25, 0.6642]], "relaxed_in": "r²SCAN+rVV10", "starting_structure": "a calculated one from the Alexandria database"}, "ground_state": {"method": "r²SCAN+rVV10", "program": "dft", "energy_above_hull_meV_per_atom": 96, "magnetic_order": "none"}, "notes_on_the_results": {"notes": ["By Löwdin's projections in the DFT code, Au's d orbitals hold 9.78 electrons, and dxy + dx²−y² − (dxz + dyz)/2 − dz² is −0.01, with z along the axis of Vzz. These counts move charge from anions to cations, so they compare only between sites with like neighbours, and to about 0.03 electron. A positive imbalance makes Vzz more positive, but uneven p orbitals, which aren't counted, often outweigh it.", "The gradient at Au is less sure than the known error says. Those of linear gold(I) were 11 to 38% too small, and those of square-planar gold(III) up to 1.9 mm/s off, most of all where the measured one is near zero.", "Where the asymmetry is near 1, Vzz's sign and axis say little.", "The remaining notes are on the crystal's structure and ground state.", "In our tests on compounds of Rh, Ir, Pd, Pt or Au with oxygen or a halogen, so narrow a gap in r²SCAN+rVV10 was typically 45 to 65% narrower than HSE06's, which may itself be too wide."]}, "run_times": {"this_property": ["r²SCAN+rVV10 single point with electric field gradients (12 atoms, 72 k-points): 59 s on 4 vCPUs (Intel Xeon).", "r²SCAN+rVV10 single point (12 atoms, 72 k-points): 29 s on 16 vCPUs (Intel Xeon).", "Together these used 12 vCPU-minutes."]}}